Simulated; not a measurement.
{"formula": "BaI2·2H2O", "space_group": "C2/c", "property": "dielectric response", "method": {"name": "r²SCAN perturbation theory, at 0 K", "program": "dft"}, "notes": ["Harmonic stretches of bonds to H lie several per cent above the real ones.", "Any group that turns in the real crystal, and would add to the static permittivity, is held here in one orientation.", "The indices and the reflectance, at normal incidence, hold well below the gap and above the vibrations, and the polarisability is by Clausius and Mossotti's relation. A single permittivity is a mean over directions, and the single index and the reflectance follow from the mean electronic permittivity. The principal indices are listed lowest first, and the birefringence is their spread.", "Tensors have x along a and y in the plane of a and b, and a Born tensor is that of the atom at its site's listed position, with a row for each direction of the field. An element's sites are numbered in the structure's order.", "The listed frequencies are harmonic, at Γ and transverse, with each degenerate set given once. Stability away from Γ wasn't calculated.", "The values leave out spin–orbit coupling.", "The remaining notes are on the crystal's structure and ground state.", "The gap in r²SCAN is typically 20 to 30% too narrow, by our tests.", "With spin–orbit coupling a gap in r²SCAN is usually too narrow, so it needn't be nearer the real one than the gap without."], "values": {"static_permittivity": 9.39, "electronic_permittivity": 3.42, "ionic_permittivity": 5.97, "refractive_index": 1.85, "principal_refractive_indices": [1.834, 1.853, 1.86], "birefringence": 0.026, "reflectance_below_the_gap": 0.089, "electronic_polarisability_Å3_per_formula_unit": 18.1, "static_permittivity_tensor": [[9.27, 0, -0.87], [0, 7.43, 0], [-0.87, 0, 11.5]], "electronic_permittivity_tensor": [[3.45, 0, 0.04], [0, 3.43, 0], [0.04, 0, 3.38]], "born_charges_e": [{"site": "Ba", "mean": 2.76, "tensor": [[2.82, 0, 0.05], [0, 2.69, 0], [0.04, 0, 2.77]]}, {"site": "O", "mean": -1.35, "tensor": [[-1.43, -0.11, -0.06], [-0.07, -1.3, 0.14], [-0.05, 0.21, -1.31]]}, {"site": "H1", "mean": 0.61, "tensor": [[0.57, 0.07, 0.14], [0.14, 0.61, 0.3], [0.21, 0.3, 0.66]]}, {"site": "H2", "mean": 0.6, "tensor": [[0.73, 0.27, -0.06], [0.31, 0.61, -0.11], [-0.12, -0.15, 0.46]]}, {"site": "I", "mean": -1.25, "tensor": [[-1.28, -0.05, -0.05], [-0.06, -1.26, 0.07], [-0.05, 0.07, -1.19]]}], "infrared_active_frequencies_cm-1": [49, 58, 62, 68, 71, 76, 151, 172, 179, 188, 216, 240, 429, 452, 569, 594, 625, 697, 1595, 1603, 3505, 3518, 3545, 3560], "permittivity_that_each_adds": [2.32, 1.1, 0.01, 0.14, 0.62, 1.1, 0.21, 0.0, 0.03, 0.05, 0.0, 0.0, 0.0, 0.11, 0.0, 0.22, 0.01, 0.0, 0.01, 0.03, 0.01, 0.01, 0.0, 0.01], "other_optical_frequencies_cm-1": [37, 42, 54, 56, 68, 69, 72, 72, 86, 151, 166, 173, 179, 221, 236, 414, 436, 564, 614, 627, 691, 1603, 1606, 3507, 3519, 3546, 3558], "highest_polar_longitudinal_frequency_cm-1": 3584}, "structure": {"cell": {"a": 11.163, "b": 7.622, "c": 8.667, "beta": 112.94}, "sites": [["Ba", "4e", 0, 0.0969, 0.25], ["O", "8f", 0.0061, 0.2178, 0.9424], ["H", "8f", 0.0684, 0.2913, 0.6219], ["H", "8f", 0.0811, 0.2908, 0.9543], ["I", "8f", 0.2107, 0.4804, 0.3494]], "relaxed_in": "r²SCAN", "starting_structure": "a calculated one from the Materials Project"}, "ground_state": {"method": "r²SCAN", "program": "dft", "energy_above_hull_meV_per_atom": 0, "magnetic_order": "none"}, "notes_on_the_results": {"notes": ["Of the 5.97 that the ions add to the mean permittivity, 2.32 comes from the vibration at 49 cm⁻¹ (kinetic energy 48% Ba and 42% I), 1.10 from that at 58 cm⁻¹ (57% I and 39% Ba) and 1.10 from that at 76 cm⁻¹ (52% Ba and 45% I). The polar vibrations' mean frequency, weighted by what each adds and taken over inverse squares, is 60 cm⁻¹.", "The lowest optical vibration's kinetic energy is 97% I, and the highest one's 93% H.", "The structure's symmetry forbids piezoelectricity."], "on_the_method": {"known_error": "In our tests against measurements, in r²SCAN, electronic permittivities of main-group and closed-shell compounds were typically 4% too high (65 crystals), and static ones under 20 were 4% off (85, mostly measured at room temperature), but no tested crystal was molecular or hydrogen-bonded."}}, "run_times": {"this_property": ["r²SCAN DFPT Γ-point phonons, permittivity and Born charges with their ground state (18 atoms, 30 k-points, further k-points of its own for the field's response): 36 s on 16 vCPUs (AMD EPYC)."]}}